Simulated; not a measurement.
{"material": "amorphous SiO₂/largely crystalline HfO₂ with an oxide layer of 50% Tm and 50% Y", "family": "dipole layers between amorphous silica and largely crystalline hafnia", "design": {"dopant": "Y", "codopant": "Tm", "share": 50}, "added_cations_1e14_per_cm2": {"Tm": 3.63, "Y": 3.63}, "method": "Learned potentials made this structure. NEP89 quenched the two films, and PET-MAD relaxed them, and then, with every mass set to 25 u, melted the middle of the stack at 5000 K, held it at 3200 K for 4.5 ps, cooled it to 1400 K in 9 ps and then to 100 K, and relaxed it. r²SCAN in our DFT code at 500 eV (PAW, Γ point, dipole correction) then relaxed it for up to 12 steps, towards 0.12 eV/Å. Atoms tagged 0 stayed where the potentials put them, and those tagged 2 moved as one body. The undoped stacks' and crystalline oxides' values were calculated beforehand in our DFT code, with the same PAW files. A threshold shift is the vacuum step of a blank, which is the same stack with a layer of HfO₂, less this stack's. The learned potential is poor for open 4f shells, so it melted Lu in place of Tm, and only the DFT relaxation tells the two apart. There Tm is trivalent, with its 4f electrons held in the core, so their levels are left out of the gap.", "check_against_measurements": "This method missed its check: for six elements, differences between mean shifts were 0.32 V off, where 0.25 was allowed and predicting no change gives 0.44. That supports a large change's direction, and not its size. The other quantities are unchecked. No measured shift was compared for Tm. Measured with Y alone, in other stacks: −0.14 V for 0.1 nm of its oxide, and −0.22 V for 0.7 nm (Zheng et al., IEEE Transactions on Electron Devices, 2022).", "limits": "There is no silicon channel, gate metal or fixed charge, and the layer was put at the interface by hand. The potentials have no explicit long-range electrostatics. PET-MAD's energies favour large dipoles more than r²SCAN's do, so it probably exaggerates differences between layers. The slab's free faces can set its gap. The melt's height is fixed by an assumed volume for each oxide, which the added thickness mostly repeats.", "note": "This is one small glass. Its step scatters from glass to glass by 0.6 to 1.2 V, depending on the layer, so only the mean of many is a prediction. A state's shares are as our DFT code divides it among the atoms, and another division would give other shares.", "caution": "Some of these results are doubtful; see the notes after them.", "zero_of_the_shifts": "The blank only adds HfO₂ to HfO₂, which should shift nothing, yet its vacuum step lies 0.26 ± 0.05 V from that of the stack with no layer, for an unknown cause. So the zero of these shifts is unsure by about that much, and those from the blank were mostly more negative than the measured ones.", "threshold_shift_of_all_cells_V": {"mean": -0.305, "standard_error": 0.077, "cells": 127, "mean_from_the_stack_with_no_layer": -0.043}, "r2SCAN": {"vacuum_step_hafnia_less_silica_eV": -2.806, "slab_gap_eV": 2.86, "highest_filled_state_shares": {"Si": 0.03, "O": 0.94, "Hf": 0.01, "Tm": 0.02, "Y": 0.0}, "lowest_empty_state_shares": {"Si": 0.0, "O": 0.46, "Hf": 0.54, "Tm": 0.0, "Y": 0.0}, "threshold_shift_V": 0.404, "largest_force_left_eV_per_angstrom": 0.087, "dopants": {"Tm": {"effective_coordination_number": 4.72, "oxygen_bond_angstrom": 2.169, "share_of_its_oxygens_on_Si": 0.6, "share_of_its_oxygens_on_Hf": 0.4}, "Y": {"effective_coordination_number": 5.33, "oxygen_bond_angstrom": 2.254, "share_of_its_oxygens_on_Si": 0.33, "share_of_its_oxygens_on_Hf": 0.67}}, "Si_O_Si_bridges": 42, "oxygens_on_one_Si": 12, "O_O_bonds": 0}, "structure_from_the_learned_potentials": {"cell_angstrom": [10.5, 10.5, 29.0], "elements": "Si O O O O O Si Si Si O O Si O O O O Si O Si O O Si Si O O O Si O O Si O O Si Si O Si O Si O O Si Si Si O O O O O Si O O O O O O O O O Si O O O Si O Si O Si O O O Si O Hf Hf Hf O O O O O O O O O O O O Hf Hf Hf O O Hf Hf Hf O Hf Hf O Hf Hf O O O O O Hf O O O Hf Hf O Hf O O O Hf O Hf O O O O O O O O Hf O O O O O O Hf Hf Hf O Hf O O O O Tm Y O O Tm O O O Y O Tm O O O Y Tm O Y O O", "tags": "11100010111010010101100000010100011110001100100101010010101101101001010122221122211221111112112221212121112211112111221221111222221221212221112211111111111111111111", "positions_angstrom": [[8.625, 4.293, 14.173], [9.345, 5.095, 9.668], [4.72, 10.151, 9.956], [1.648, 9.165, 5.56], [3.771, 7.743, 5.182], [7.476, 1.032, 5.823], [5.974, 3.226, 15.315], [8.667, 5.42, 8.236], [4.047, 2.763, 12.847], [9.366, 0.991, 12.462], [6.528, 4.242, 10.506], [5.131, 8.196, 5.969], [2.762, 9.565, 11.633], [7.151, 5.95, 8.116], [3.136, 3.356, 7.125], [8.964, 5.794, 14.816], [9.757, 3.975, 6.214], [7.922, 4.775, 12.76], [4.71, 3.02, 7.097], [3.765, 1.15, 12.993], [1.528, 4.312, 9.338], [0.182, 9.459, 6.176], [2.316, 7.725, 5.878], [6.136, 0.165, 7.845], [9.752, 8.157, 5.838], [8.655, 4.036, 7.402], [6.038, 0.501, 6.285], [5.553, 4.462, 16.259], [9.465, 2.635, 5.408], [0.203, 4.484, 10.33], [4.958, 1.707, 6.159], [1.26, 6.576, 5.459], [10.224, 6.617, 6.023], [4.059, 8.969, 10.802], [5.655, 1.795, 15.998], [5.642, 2.911, 10.177], [1.653, 10.4, 13.923], [5.891, 5.716, 7.127], [1.317, 1.88, 8.427], [0.708, 3.971, 6.931], [6.248, 0.089, 9.484], [6.873, 5.392, 11.614], [0.189, 0.71, 8.585], [9.818, 6.382, 7.595], [1.407, 1.452, 11.951], [0.458, 9.828, 7.752], [9.933, 0.17, 5.46], [6.509, 1.549, 10.256], [9.016, 1.282, 6.176], [10.236, 3.0, 10.8], [6.062, 6.858, 5.953], [10.386, 0.416, 10.119], [9.345, 1.273, 7.797], [4.539, 5.926, 8.019], [3.582, 7.732, 9.844], [2.402, 7.455, 7.488], [5.551, 7.78, 14.421], [9.585, 5.311, 5.285], [10.374, 1.492, 11.349], [1.728, 8.001, 16.472], [4.741, 8.423, 7.54], [5.084, 8.389, 11.906], [2.422, 0.348, 12.566], [5.104, 2.772, 8.641], [4.95, 7.225, 13.046], [5.697, 9.625, 5.462], [1.774, 3.389, 7.996], [0.534, 5.498, 11.565], [5.662, 4.224, 6.527], [10.055, 3.728, 13.743], [3.788, 7.325, 8.295], [7.337, 9.673, 10.174], [4.42, 4.359, 23.378], [7.92, 9.611, 23.396], [6.17, 1.694, 22.282], [7.92, 0.579, 22.004], [2.456, 9.238, 19.224], [8.284, 1.5, 18.027], [6.171, 8.317, 23.766], [4.421, 3.106, 21.794], [7.923, 8.361, 21.811], [3.35, 6.998, 13.323], [6.429, 0.132, 13.521], [6.168, 5.506, 23.811], [6.166, 0.26, 23.818], [2.662, 1.484, 20.255], [6.936, 6.605, 17.342], [0.201, 6.656, 15.932], [4.712, 9.235, 19.679], [10.008, 2.49, 18.196], [2.269, 6.498, 20.094], [4.42, 0.578, 21.996], [7.976, 0.479, 19.615], [0.858, 10.432, 19.812], [4.419, 9.613, 23.393], [0.919, 0.58, 21.997], [0.92, 4.36, 23.384], [7.527, 4.603, 20.17], [4.422, 8.358, 21.81], [4.452, 2.299, 19.62], [7.918, 4.358, 23.382], [2.499, 2.382, 15.807], [2.67, 0.263, 23.814], [9.771, 1.501, 20.215], [6.34, 1.64, 20.25], [3.633, 2.899, 17.991], [2.671, 6.949, 22.291], [9.666, 3.067, 23.757], [0.814, 6.036, 17.92], [5.862, 4.025, 19.215], [5.402, 5.583, 17.914], [2.511, 7.327, 18.24], [9.673, 8.319, 23.767], [5.737, 10.433, 15.282], [1.199, 3.628, 18.856], [0.682, 7.241, 14.02], [7.92, 5.834, 21.998], [9.669, 1.697, 22.286], [9.318, 7.709, 16.846], [9.671, 6.95, 22.292], [2.672, 5.507, 23.811], [2.649, 3.509, 13.192], [9.559, 9.551, 19.492], [6.978, 9.477, 16.375], [4.577, 0.448, 18.713], [2.671, 3.067, 23.749], [0.915, 3.107, 21.8], [9.671, 0.262, 23.818], [2.67, 1.696, 22.28], [7.919, 3.107, 21.796], [6.609, 6.382, 20.005], [9.67, 5.507, 23.812], [0.921, 5.832, 21.998], [8.46, 8.344, 13.411], [0.92, 8.357, 21.81], [0.609, 5.3, 19.78], [0.92, 9.614, 23.392], [6.17, 6.949, 22.29], [6.168, 3.065, 23.751], [2.113, 3.983, 17.004], [6.692, 9.361, 19.518], [7.599, 3.38, 15.005], [4.421, 5.832, 21.993], [2.67, 8.319, 23.764], [1.871, 5.477, 13.288], [3.004, 0.807, 17.172], [4.53, 7.671, 18.531], [4.448, 2.973, 11.279], [2.5, 8.567, 14.614], [3.82, 9.877, 15.732], [0.124, 3.103, 16.458], [9.148, 4.189, 19.162], [0.908, 2.252, 14.4], [3.395, 5.624, 17.507], [9.312, 6.674, 12.588], [5.516, 5.829, 12.424], [1.573, 5.138, 15.401], [5.224, 3.243, 13.848], [8.215, 7.764, 18.806], [7.842, 9.99, 12.222], [9.569, 6.56, 20.202], [7.535, 7.668, 15.423], [0.89, 0.873, 18.091], [7.714, 6.661, 11.168]]}, "structure_after_r2SCAN": {"cell_angstrom": [10.5, 10.5, 29.0], "elements": "Si O O O O O Si Si Si O O Si O O O O Si O Si O O Si Si O O O Si O O Si O O Si Si O Si O Si O O Si Si Si O O O O O Si O O O O O O O O O Si O O O Si O Si O Si O O O Si O Hf Hf Hf O O O O O O O O O O O O Hf Hf Hf O O Hf Hf Hf O Hf Hf O Hf Hf O O O O O Hf O O O Hf Hf O Hf O O O Hf O Hf O O O O O O O O Hf O O O O O O Hf Hf Hf O Hf O O O O Tm Y O O Tm O O O Y O Tm O O O Y Tm O Y O O", "tags": "11100010111010010101100000010100011110001100100101010010101101101001010122221122211221111112112221212121112211112111221221111222221221212221112211111111111111111111", "positions_angstrom": [[8.674, 4.018, 14.054], [9.378, 5.059, 9.663], [4.785, 10.063, 10.0], [1.648, 9.165, 5.56], [3.771, 7.743, 5.182], [7.476, 1.032, 5.823], [6.105, 2.802, 15.197], [8.667, 5.42, 8.236], [4.133, 2.528, 12.796], [9.574, 0.933, 12.53], [6.556, 4.167, 10.444], [5.131, 8.196, 5.969], [2.805, 9.359, 11.663], [7.151, 5.95, 8.116], [3.136, 3.356, 7.125], [8.992, 5.489, 14.773], [9.757, 3.975, 6.214], [7.936, 4.546, 12.689], [4.71, 3.02, 7.097], [3.865, 0.911, 12.937], [1.571, 4.309, 9.329], [0.182, 9.459, 6.176], [2.316, 7.725, 5.878], [6.136, 0.165, 7.845], [9.752, 8.157, 5.838], [8.655, 4.036, 7.402], [6.038, 0.501, 6.285], [5.737, 3.984, 16.227], [9.465, 2.635, 5.408], [0.24, 4.429, 10.294], [4.958, 1.707, 6.159], [1.26, 6.576, 5.459], [10.224, 6.617, 6.023], [4.129, 8.856, 10.811], [5.701, 1.354, 15.792], [5.692, 2.824, 10.14], [1.637, 10.263, 13.84], [5.891, 5.716, 7.127], [1.317, 1.88, 8.427], [0.708, 3.971, 6.931], [6.301, 0.015, 9.471], [6.898, 5.254, 11.597], [0.189, 0.71, 8.585], [9.818, 6.382, 7.595], [1.552, 1.308, 11.804], [0.458, 9.828, 7.752], [9.933, 0.17, 5.46], [6.581, 1.482, 10.2], [9.016, 1.282, 6.176], [10.314, 2.933, 10.768], [6.062, 6.858, 5.953], [10.353, 0.364, 10.108], [9.345, 1.273, 7.797], [4.539, 5.926, 8.019], [3.588, 7.667, 9.847], [2.402, 7.455, 7.488], [5.775, 7.658, 14.325], [9.585, 5.311, 5.285], [10.484, 1.434, 11.325], [1.836, 7.543, 16.414], [4.741, 8.423, 7.54], [5.133, 8.21, 11.883], [2.481, 0.192, 12.517], [5.104, 2.772, 8.641], [5.037, 7.066, 13.034], [5.697, 9.625, 5.462], [1.774, 3.389, 7.996], [0.628, 5.395, 11.539], [5.662, 4.224, 6.527], [10.143, 3.584, 13.59], [3.788, 7.325, 8.295], [7.412, 9.588, 10.111], [4.532, 3.642, 23.225], [8.032, 8.894, 23.243], [6.281, 0.977, 22.128], [8.032, -0.138, 21.851], [2.55, 8.628, 19.183], [8.402, 0.934, 17.866], [6.283, 7.6, 23.612], [4.533, 2.389, 21.64], [8.035, 7.644, 21.658], [3.454, 6.808, 13.393], [6.599, -0.06, 13.35], [6.279, 4.789, 23.658], [6.278, -0.457, 23.664], [2.764, 0.829, 20.106], [6.985, 6.247, 17.234], [0.288, 6.212, 15.885], [4.788, 8.721, 19.573], [10.119, 1.922, 18.034], [2.421, 5.846, 19.969], [4.532, -0.139, 21.843], [8.093, -0.13, 19.416], [0.981, 9.874, 19.62], [4.531, 8.896, 23.24], [1.031, -0.137, 21.844], [1.031, 3.643, 23.23], [7.59, 3.843, 20.035], [4.534, 7.641, 21.656], [4.56, 1.709, 19.436], [8.03, 3.641, 23.228], [2.529, 2.015, 15.656], [2.781, -0.454, 23.661], [9.871, 0.901, 20.062], [6.458, 1.017, 20.097], [3.692, 2.393, 17.88], [2.783, 6.232, 22.137], [9.778, 2.35, 23.603], [0.95, 5.476, 17.809], [5.937, 3.389, 19.052], [5.548, 5.109, 17.839], [2.631, 6.786, 18.134], [9.784, 7.602, 23.614], [5.834, 9.983, 15.037], [1.291, 3.046, 18.723], [0.732, 6.894, 14.003], [8.032, 5.117, 21.845], [9.781, 0.98, 22.132], [9.442, 7.237, 16.876], [9.783, 6.233, 22.138], [2.783, 4.79, 23.658], [2.734, 3.248, 13.158], [9.668, 8.973, 19.357], [7.108, 9.225, 16.251], [4.65, -0.111, 18.517], [2.783, 2.35, 23.596], [1.027, 2.39, 21.646], [9.783, -0.455, 23.665], [2.782, 0.979, 22.126], [8.031, 2.39, 21.643], [6.721, 5.667, 19.859], [9.781, 4.79, 23.658], [1.033, 5.114, 21.844], [8.688, 8.18, 13.42], [1.032, 7.64, 21.656], [0.738, 4.707, 19.653], [1.032, 8.897, 23.239], [6.282, 6.232, 22.136], [6.28, 2.348, 23.597], [2.209, 3.548, 16.891], [6.771, 8.767, 19.436], [7.726, 2.995, 14.86], [4.533, 5.115, 21.839], [2.782, 7.602, 23.61], [1.994, 5.199, 13.228], [3.125, 0.403, 16.913], [4.633, 7.142, 18.46], [4.503, 2.818, 11.243], [2.367, 8.33, 14.491], [3.873, 9.499, 15.481], [0.133, 2.672, 16.331], [9.221, 3.583, 19.036], [0.838, 1.986, 14.303], [3.543, 5.119, 17.382], [9.387, 6.443, 12.567], [5.545, 5.644, 12.432], [1.631, 4.715, 15.309], [5.33, 2.994, 13.769], [8.315, 7.152, 18.794], [8.077, 9.808, 12.15], [9.718, 5.948, 20.081], [7.71, 7.411, 15.41], [1.01, 0.314, 17.897], [7.726, 6.552, 11.227]]}, "notes_on_the_results": {"known_limit": "Where our DFT code holds a lanthanide's 4f shell in the core, it uses pslibrary's PAW files with an added f projector. That projector was set by agreement with VASP, so a repeat in VASP isn't wholly independent. "}, "run_times": ["melt and quench of 2 cells with the learned potential PET-MAD, 64 runs (164 atoms): 2,358 to 5,002 s each on 4 vCPUs (AMD EPYC, Intel Xeon).", "r²SCAN relaxation in our DFT code, 128 runs (164 atoms): 153 to 1,364 s each on 16 vCPUs (AMD EPYC, Intel Xeon).", "HSE06 single point in our DFT code, 4 runs (164 atoms): 832 to 1,126 s each on 16 vCPUs (AMD EPYC, Intel Xeon)."]}